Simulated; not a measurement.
{"formula": "LiTl2LaCl6", "space_group": "P2_1/c", "property": "relaxed structure and formation energy", "method": {"name": "r²SCAN+rVV10", "program": "our DFT code"}, "notes": ["A learned potential took the relaxation's first steps, and DFT finished it. No distortion of lower symmetry was looked for, except any that an order of spins or orbitals brings, so the crystal may be unstable against one.", "The values with spin–orbit coupling rest on a further run, with no atom moved. All the others leave it out. In our tests on six compounds, our DFT code and VASP differed by 0.01 eV per atom on average in the coupling's effect on the formation energy.", "The hull is built from a list of measured and predicted phases of these elements, in the same method. Most of those were relaxed by a learned potential and then loosely by DFT, which in a few left the potential's cell as it was.", "Without spin–orbit coupling, which lowers free atoms of Tl, Pb, Bi and Po, the cohesive energy is too high.", "A label such as Cl1 counts that element's sites, in the structure's order.", "Without spin–orbit coupling, the gap in r²SCAN+rVV10 of a halide of Tl or Pb is typically about 10% too narrow.", "With spin–orbit coupling a gap in r²SCAN+rVV10 is usually too narrow, so it needn't be nearer the real one than the gap without."], "structure": {"cell": {"a": 7.182, "b": 7.46, "c": 12.557, "beta": 124.43}, "sites": [["Li", "2a", 0, 0, 0], ["Tl", "4e", 0.2295, 0.0642, 0.7478], ["La", "2d", 0.5, 0, 0.5], ["Cl", "4e", 0.1445, 0.2084, 0.4588], ["Cl", "4e", 0.2521, 0.6911, 0.4589], ["Cl", "4e", 0.3219, 0.0126, 0.2384]], "relaxed_in": "r²SCAN+rVV10", "before_relaxation": {"source": "a calculated one from the Alexandria database", "space_group": "P2_1/c", "cell": {"a": 7.373, "b": 7.613, "c": 12.792, "beta": 124.8}, "sites": [["Li", "2a", 0, 0, 0], ["Tl", "4e", 0.2324, 0.0607, 0.7476], ["La", "2d", 0.5, 0, 0.5], ["Cl", "4e", 0.1537, 0.2094, 0.4581], ["Cl", "4e", 0.2496, 0.6997, 0.4583], ["Cl", "4e", 0.323, 0.0177, 0.2408]]}}, "values": {"formation_energy_eV_per_atom": -2.017, "energy_above_hull_meV_per_atom": 58, "cohesive_energy_eV_per_atom": 3.86, "band_gap_eV": 4.38, "gap_is_direct": false, "least_direct_gap_eV": 4.47, "density_g_per_cm3": 4.59, "volume_Å3_per_atom": 27.75, "magnetic_order": "none", "formation_energy_with_spin_orbit_eV_per_atom": -1.98, "band_gap_with_spin_orbit_eV": 4.2, "least_direct_gap_with_spin_orbit_eV": 4.28, "dimensions_of_bonding": 3, "is_polar": false, "nearest_neighbours_Å": {"Li–Cl": 2.55, "La–Cl": 2.77, "Tl–Cl": 3.18}, "neighbours": {"Li": "6 Cl (2 at 2.55, 2 at 2.58 and 2 at 2.59 Å) [LiCl₆ octahedron]", "Tl": "8 Cl at 3.18 to 3.58 Å [1 more Cl at 4.10 Å]", "La": "6 Cl (2 at 2.77 and 4 at 2.78 Å) [LaCl₆ octahedron]", "Cl1": "1 Li at 2.59 Å, 1 La at 2.78 Å and 3 Tl (1 at 3.19, 1 at 3.48 and 1 at 3.49 Å)", "Cl2": "1 Li at 2.58 Å, 1 La at 2.78 Å and 3 Tl (1 at 3.19, 1 at 3.45 and 1 at 3.58 Å)", "Cl3": "1 Li at 2.55 Å, 1 La at 2.77 Å and 2 Tl at 3.18 and 3.24 Å"}, "lowest_mixture_of_other_formulas": [{"formula": "Tl2LaCl5", "space_group": "Pnma", "share_of_atoms": 0.8, "formation_energy_eV_per_atom": -2.063, "structure_is_from": "Alexandria"}, {"formula": "LiCl", "space_group": "Fm-3m", "share_of_atoms": 0.2, "formation_energy_eV_per_atom": -2.126, "structure_is_from": "the Materials Project"}], "energy_above_that_mixture_meV_per_atom": 58}, "notes_on_the_results": {"notes": ["Through its 6 Cl, Li shares faces with 2 Tl, edges with 4 Tl, and corners with 2 Tl and 6 La. Through its 8 Cl, Tl shares faces with 1 Li and 1 La, edges with 2 Li, 4 Tl and 2 La, and corners with 1 Li, 6 Tl and 1 La. Through its 6 Cl, La shares faces with 2 Tl, edges with 4 Tl, and corners with 6 Li and 2 Tl.", "The formation energy is relative to bcc Li, hcp Tl, double hcp La and Cl₂ molecules.", "Another structure of this formula, one built by analogy with a form of LiTl₂YCl₆, in space group P-1, lies 7 meV per atom above the crystal.", "No moments survive from a start with parallel spins.", "The band gap is indirect, from a point near k = (0, 0.26, 0) to the zone-boundary point k = (0.5, 0, 0). The least direct gap lies at a point near k = (0, 0.33, 0). Here k is in the reciprocal axes of the conventional cell."], "on_the_method": {"known_error": "On compounds with a large volume per atom in our tests, it missed measured formation enthalpies by 0.06 eV per atom and volumes by 1.7% on average. Its competing phases and elements may have used any of our builds. Put on one zero, their energies agreed within 0.13 meV per atom in nine of ten, but about one magnetic run in fifty ended in another state."}}, "run_times": {"relaxation_and_ground_state": ["The learned potential PET-MAD, first guess at the structure, which DFT may not use (20 atoms): 11 s on 4 vCPUs (Intel Xeon).", "Our DFT code, r²SCAN+rVV10 single point (20 atoms, 24 k-points, spin-polarised): 8 s on 16 vCPUs (Intel Xeon).", "Our DFT code, r²SCAN+rVV10 single point (20 atoms, 12 k-points): 9 s on 4 vCPUs (Intel Xeon).", "Our DFT code, r²SCAN+rVV10 relaxation, 2 runs (20 atoms): 17 s (24 k-points, 7 steps) and 20 s (72 k-points, 2 steps) on 16 vCPUs (Intel Xeon).", "Our DFT code, r²SCAN+rVV10 single point with band energies, 2 runs (20 atoms, 24 k-points): 12 s (bands at 54 k-points) and 12 s (bands at 25 k-points) on 16 vCPUs (Intel Xeon).", "Our DFT code, r²SCAN+rVV10+SOC single point with band energies, 2 runs (20 atoms, 12 k-points): 19 s (with a search for the band edges over many further k-points) and 25 s (bands at 15 k-points) on 16 vCPUs (Intel Xeon).", "Together these used 31 vCPU-minutes."]}}